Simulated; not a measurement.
{"title": "H₂O breaking the Si–O back bond of (*NH)₂(*O)SiF, on amorphous Si₂N₂O with 1.7 NH₂, 3.4 OH and 3.4 NH per nm², at site 1", "sort": "cleavage of a back bond", "process": "chemical etching, by neutral molecules or atoms in a vacuum, with no ions, light or solvent", "equation": "(*NH)₂(*O)SiF + H₂O(g) → (*NH)₂SiF(OH) + *OH", "notation": "A star marks an atom that is bound to the rest of the solid, a dot a dangling bond, and (g) one molecule or atom in the gas.", "surface": "amorphous Si₂N₂O with 1.7 NH₂, 3.4 OH and 3.4 NH per nm². On the reacting Si atom, F took the place of OH. The values are those of this slab's site 1 alone, and a glass's other sites can differ widely, even with the same formula.", "molecules": ["H₂O, water"], "series": [{"series": "A molecule breaks one of a surface atom's bonds (the proton's relay: none; the surface: amorphous Si₂N₂O with 1.7 NH₂, 3.4 OH and 3.4 NH per nm²; the site: 1; the bond: to *O (a back bond); the atom's end groups: F; the atom's bonds to the solid: 3)", "what_changes": "the etchant", "here": "H₂O"}, {"series": "A molecule breaks one of a surface atom's bonds (the etchant: H₂O; the proton's relay: none; the surface: amorphous Si₂N₂O with 1.7 NH₂, 3.4 OH and 3.4 NH per nm²; the site: 1; the atom's end groups: F; the atom's bonds to the solid: 3; the kind of bond: one to the solid)", "what_changes": "the bond", "here": "to *O (a back bond)"}, {"series": "A molecule breaks one of a surface atom's bonds (the etchant: H₂O; the proton's relay: none; the surface: amorphous Si₂N₂O with 1.7 NH₂, 3.4 OH and 3.4 NH per nm²; the site: 1; the bond: to *O (a back bond); the atom's bonds to the solid: 3)", "what_changes": "the atom's end groups", "here": "F"}, {"series": "A molecule breaks one of a surface atom's bonds (the etchant: H₂O; the proton's relay: none; the atom's end groups: F; the atom's bonds to the solid: 3; the kind of bond: one to the solid)", "what_changes": "the surface and its site, and where an atom has unlike bonds the one that breaks", "here": "amorphous Si₂N₂O with 1.7 NH₂, 3.4 OH and 3.4 NH per nm²; site 1; (*NH)₂(*O)SiF; bond to *O (a back bond)"}, {"series": "A molecule breaks one of a surface atom's bonds (the etchant: H₂O; the proton's relay: none; the surface: amorphous Si₂N₂O with 1.7 NH₂, 3.4 OH and 3.4 NH per nm²; the site: 1; the atom's end groups at first: F; the kind of bond: one to the solid; the earlier steps' gas: HF)", "what_changes": "the number of earlier steps on that atom, and where an atom has unlike bonds the one that breaks", "here": "0, (*NH)₂(*O)SiF, bond to *O (a back bond)"}], "method": {"slab": "The slab was cut from a glass that learned NEP potentials quenched from the melt, and that r²SCAN+rVV10 relaxed to zero stress. Its lower part is held, and the cut bonds there are capped with H. The learned PET-MAD-S 1.6 annealed both the glass and the slab's top, and r²SCAN+rVV10 then chose among several forms. For this record DFT relaxed all but the 43 held atoms of the slab's 114 (Si₃₅N₃₈H₂₃O₁₇F), in a periodic cell of 10.92 by 10.79 Å at 90° (1.18 nm²) that is 25 Å high. The cell's sides and the held atoms' places were set beforehand, with our DFT code, another plane-wave PAW code.", "dft": "Plane-wave PAW DFT in VASP 6.6.1, with a cutoff of 500 eV, the Γ point alone, Gaussian smearing of 0.01 eV and a dipole correction. Each gas is one molecule in a box, at the same cutoff. The PAW datasets are VASP's F_GW_new, H_GW, N_GW_new, O_GW_new and Si, whose projectors are applied in real space on slabs. Structures were converged on r²SCAN+rVV10's own forces, to 0.03 eV/Å unless a doubt says otherwise, by our optimiser, in which a learned potential only chooses the next point. Each energy is then a single point from a fresh start, with its total moment held at a whole number. Where a closed shell on a slab had orbitals that polarise easily, or a narrow gap, a start with opposed moments was tried too, and a triplet if that won, if the gap was narrow or, in r²SCAN+rVV10, if one atom had filled and empty levels close together. A molecule with a small gap was tried at other total moments. Other methods began from r²SCAN+rVV10's moments, and on a slab kept an open shell's total. The lowest state is given, and that search can miss a lower one. The values in HSE06-D3(BJ), rev-vdW-DF2 and RPBE are such single points on r²SCAN+rVV10's structures, and not those methods' own minima or saddles. RPBE has no dispersion term, so can put a state that dispersion binds, as it does a large adsorbed molecule, far too high. Short launches in RPBE start each run, seed its spins, and print the charges of r²SCAN+rVV10's orbitals, which they then hold still. Their energies and forces, of which VASP can warn, aren't used. HSE06's exact exchange is on VASP's coarser grid (PRECFOCK = Fast), which by an estimate puts about 1% of such cases off by 0.02 to 0.05 eV, or over 10% of a small value.", "search": "Paths were searched with the potential PET-MAD (PET-MAD-S 1.6, learned from r²SCAN without spin), with D3(BJ) added. From 1 choice of reacting atoms it relaxed 153 poses with the bonds half made, tried to climb from 4 of them to saddles, and drove the bonds from 16 other starts, and found 16 paths, repeats included. 3 of the lowest paths were then tried in DFT. Each saddle has a negative curvature in DFT, and was followed down on both sides. A lower path, or another reaction altogether, may exist. Any barrier between the gas and the path's start wasn't searched for in DFT. Beside those counts, a second search from 22 new starts, with another learned potential, offered DFT two further paths. The lowest product was also sought by a second search, from new starts. DFT also relaxed an adsorbed form that an earlier search had met on this surface, for this step or another. That gave the adsorbed complex. ", "zero_point_terms": "They are harmonic, from the vibrations of 12 atoms at and around the reacting bonds, with all the others held. DFT's are from central differences of 0.03 Å, which soften the turning of an X–H, so that a free H₂'s or HF's reads up to about 200i cm⁻¹. "}, "known_errors": ["Where 17 saddles from the same search were set against experiments, mostly for small molecules on silicon and metals, r²SCAN+rVV10's energy from the gas was off by 0.38 eV on average (70% of their mean size), and too low in 16. Against seven measured activation energies of eliminations from silanes, halodisilanes and germanes in the gas, r²SCAN+rVV10 with zero-point terms was off by 0.18 eV on average (8%), and missed our mark on the changes between like reactions (0.28 eV off, or about 100% of their mean size). On those molecules ωB97M-V (7%) and CCSD(T) (5%) met our marks. The highest step of one atom's removal didn't predict the measured activation energies of eight whole etches of Si and SiO₂, and missed our mark. Three of those, all by halogens or their atoms, had a stage for which no path to a stable product was found, and the other five were off by 0.8 eV on average (about 80%). These checks, and any counts of repeated searches, are from calculations in our DFT code, another code. The quickest 26 of 28 steps that were searched afresh in both codes had the same sort of outcome, though in one a search found only a part of the path. Their r²SCAN+rVV10 barriers and other energies differed by a mean 0.018 eV (under 2%), and by at most 0.05 eV but for two reaction energies (0.13 and 0.28 eV), whose searches probably found different products. The other 2 weren't compared.", "In a random 44 steps with a whole barrier, a harder search from another seed moved that by a mean 0.04 eV (3%), and lowered no highest saddle by over 0.05 eV, but in two it found only a barrier 0.3 or 0.5 eV (5 or 48%) higher. Of eight with a partial or stray path, it lowered one by 1.05 eV (75% of those barriers' mean). Of 11 with no barrier, it gave a saddle in one. ", "Energies are electronic ones, extrapolated to no smearing, with no zero-point, thermal or entropy terms and no spin–orbit coupling. They hold for this slab and coverage, and the slab's size wasn't varied for this case."], "doubts": ["This is one patch of 1.2 nm² of one glass, whose sites differ from each other and from other patches'. Its top has tetrahedra that share an edge, which may be unusually reactive.", "Some of these results are doubtful; see the notes after them."], "reacting_bonds": {"mechanism_searched": "The reacting Si atom gains OH, and the O atom from which it parts gains H.", "site_and_mechanism": "directly", "bonds_to_form": ["Si82–O115", "O69–H116"], "bonds_to_break": ["O115–H116", "Si82–O69"]}, "outcome": "Three saddles were found on the path. On the way other bonds change, and later change back (in intermediate 1, N77–H117 formed, and O115–H117 parted). A proton is held on the way by the surface's own N, so the surface helps this path as a base or a relay would. ", "values": [{"quantity": "barrier", "definition": "The energy of saddle 1 less that of the adsorbed complex. It's the path's largest rise from a minimum to a later saddle. The path itself starts 0.15 eV above the latter, and no barrier between those two was calculated.", "eV": {"HSE06-D3(BJ)": 1.45, "rev-vdW-DF2": 1.21, "RPBE": 1.33}, "zero_point_term_to_add_eV": {"r²SCAN+rVV10": -0.11}}, {"quantity": "saddle's energy from the gas", "definition": "The energy of saddle 1 less that of the reactants apart. It's negative where the saddle lies below the gas's level.", "eV": {"r²SCAN+rVV10": 0.75, "HSE06-D3(BJ)": 0.91, "rev-vdW-DF2": 0.71, "RPBE": 1.27}, "agreement": "The slab's 3 methods with dispersion agree on the sign, and span 0.20 eV, or 27% of r²SCAN+rVV10's value. RPBE, without dispersion, has the same sign as r²SCAN+rVV10.", "zero_point_term_to_add_eV": {"r²SCAN+rVV10": 0.01}}, {"quantity": "reverse barrier", "definition": "The energy of saddle 1 less that of the path's end. It's the largest such rise on the way back from the path's end.", "eV": {"r²SCAN+rVV10": 1.39, "HSE06-D3(BJ)": 1.43, "rev-vdW-DF2": 1.27, "RPBE": 1.48}, "agreement": "The slab's 3 methods with dispersion span 0.16 eV, or 12% of r²SCAN+rVV10's value.", "zero_point_term_to_add_eV": {"r²SCAN+rVV10": -0.07}}, {"quantity": "adsorption energy"}, {"quantity": "reaction energy", "definition": "The energy of the path's end less that of the reactants apart. It's negative where the step releases energy. The product is the minimum in which this path ends, and may not be the lowest.", "eV": {"r²SCAN+rVV10": -0.64, "HSE06-D3(BJ)": -0.52, "rev-vdW-DF2": -0.57, "RPBE": -0.21}, "agreement": "The slab's 3 methods with dispersion agree on the sign, and span 0.12 eV, or 19% of r²SCAN+rVV10's value. RPBE, without dispersion, has the same sign as r²SCAN+rVV10.", "zero_point_term_to_add_eV": {"r²SCAN+rVV10": 0.08}}], "notes": ["A separate search over sites and conformers found no product of this equation alone that lies more than 0.05 eV below this path's."], "states": {"about": "All of these are r²SCAN+rVV10's, unless a key names another method. An atom's number is its place in the cell, and a bonded neighbour is any atom within about 1.3 times the sum of the covalent radii, which at a saddle can be a mere contact. Energies count from the surface before the step, with any arriving gas far away. An imaginary wavenumber is from DFT's curvature along a direction that the optimiser's model gave, so its size is roughly a lower limit. Stiff vibrations are the harmonic ones above 1300 cm⁻¹, of the atoms around the reacting bonds alone. A slab's gap and edges are those of the whole thin slab at its k-points, surface states and underside included, so they aren't the material's own. Where a molecule has no bound empty level, its LUMO is a state of its box. The dipole is the whole cell's, and is positive where its positive end is on top. Bader's charges are from VASP's smooth valence density, in basins that critic2 found, and in tests lay up to 0.23 e from those of our DFT code (about 6% of Si's, and 10% of H's). ", "in_order": [{"state": "the surface before the step", "is": "a minimum", "lengths_Å": {"Si82–O69": 1.64}, "stiff_vibrations_per_cm": [3520, 3565], "bonded_neighbours_Å": {"O69": "Si64 1.62, Si82 1.64", "Si82": "F114 1.59, O69 1.64, N85 1.69, N81 1.71"}, "bader_charges_e": {"O69": -1.63, "Si82": 3.19}, "gap_eV": {"r²SCAN+rVV10": 4.44, "HSE06-D3(BJ)": 5.19}, "band_edges_from_the_vacuum_eV": {"r²SCAN+rVV10": {"highest_filled": -5.53, "lowest_empty": -1.09}, "HSE06-D3(BJ)": {"highest_filled": -6.2, "lowest_empty": -1.01}}, "dipole_e_Å": -0.07, "angles_deg": {"Si82–O69–Si64": 124}}, {"state": "the arriving gas", "is": "a molecule of H₂O", "lengths_Å": {"O115–H116": 0.96}, "stiff_vibrations_per_cm": [1629, 3778, 3882], "bonded_neighbours_Å": {"O115": "H116 0.96, H117 0.96", "H116": "O115 0.96"}, "bader_charges_e": {"O115": -1.25, "H116": 0.62}, "homo_lumo_gap_eV": {"r²SCAN+rVV10": 7.19, "HSE06-D3(BJ)": 7.95}}, {"state": "the adsorbed complex", "is": "a minimum off the path, the lowest that was found with the gas whole, which may lie at another site", "lengths_Å": {"O115–H116": 0.97, "O115–H108": 1.86, "H117–O102": 1.87}, "stiff_vibrations_per_cm": [1675, 3513, 3547, 3562, 3602], "bonded_neighbours_Å": {"O102": "H103 0.97, Si73 1.64", "H108": "N106 1.02", "O115": "H116 0.97, H117 0.97", "H116": "O115 0.97", "H117": "O115 0.97"}, "bader_charges_e": {"O102": -1.49, "H108": 0.54, "O115": -1.31, "H116": 0.62, "H117": 0.67, "sum over the atoms from the gas": -0.03}, "gap_eV": {"r²SCAN+rVV10": 4.48, "HSE06-D3(BJ)": 5.26}, "dipole_e_Å": -0.33}, {"state": "the path's start", "is": "a minimum", "energy_eV": -0.44, "lengths_Å": {"Si82–O115": 3.39, "O69–H116": 2.57, "O115–H116": 0.97, "Si82–O69": 1.64}}, {"state": "saddle 1", "is": "a saddle", "energy_eV": 0.75, "lengths_Å": {"Si82–O115": 1.85, "O69–H116": 2.34, "O115–H116": 0.97, "Si82–O69": 1.81}, "angles_deg": {"H116–O115–Si82": 104, "O69–Si82–O115": 84, "O115–H116–O69": 84, "Si82–O69–H116": 65}, "imaginary_wavenumber_per_cm": 718, "stiff_vibrations_per_cm": [1463, 1635, 3493, 3566, 3683], "bonded_neighbours_Å": {"O69": "Si64 1.60, Si82 1.81", "Si82": "F114 1.65, N85 1.72, N81 1.76, O69 1.81, O115 1.85", "O115": "H116 0.97, H117 1.22, Si82 1.85", "H116": "O115 0.97"}, "bader_charges_e": {"O69": -1.61, "Si82": 3.19, "H116": 0.62, "sum over the atoms from the gas": -0.15}, "gap_eV": {"r²SCAN+rVV10": 4.38, "HSE06-D3(BJ)": 5.19}, "dipole_e_Å": -0.24, "other_bonds_since_the_reactants": "N77–H117 formed, and O115–H117 parted"}, {"state": "intermediate 1", "is": "a minimum", "energy_eV": 0.57, "lengths_Å": {"Si82–O115": 1.72, "O69–H116": 2.27, "O115–H116": 0.97, "Si82–O69": 1.94}, "other_bonds_since_the_reactants": "N77–H117 formed, and O115–H117 parted"}, {"state": "saddle 2", "is": "a saddle", "energy_eV": 0.6, "lengths_Å": {"Si82–O115": 1.68, "O69–H116": 2.17, "O115–H116": 0.97, "Si82–O69": 2.25}, "angles_deg": {"H116–O115–Si82": 103, "O69–Si82–O115": 81, "O115–H116–O69": 103, "Si82–O69–H116": 57}, "stiff_vibrations_per_cm": [1311, 3026, 3477, 3538, 3694], "bonded_neighbours_Å": {"O69": "Si64 1.56, Si82 2.25", "Si82": "F114 1.64, O115 1.68, O69 2.25, N85 1.71, N81 1.73", "O115": "H116 0.97, Si82 1.68", "H116": "O115 0.97"}, "bader_charges_e": {"O69": -1.56, "Si82": 3.17, "O115": -1.42, "H116": 0.62, "sum over the atoms from the gas": -0.26}, "gap_eV": {"r²SCAN+rVV10": 4.41, "HSE06-D3(BJ)": 5.21}, "dipole_e_Å": -0.28, "other_bonds_since_the_reactants": "N77–H117 formed, and O115–H117 parted"}, {"state": "intermediate 2", "is": "a minimum", "energy_eV": 0.43, "lengths_Å": {"Si82–O115": 1.63, "O69–H116": 1.59, "O115–H116": 1.03, "Si82–O69": 2.95}, "other_bonds_since_the_reactants": "N77–H117 formed, and O115–H117 parted"}, {"state": "saddle 3", "is": "a saddle", "energy_eV": 0.49, "lengths_Å": {"Si82–O115": 1.6, "O69–H116": 1.21, "O115–H116": 1.24, "Si82–O69": 2.96}, "angles_deg": {"H116–O115–Si82": 93, "O69–Si82–O115": 55, "O115–H116–O69": 165, "Si82–O69–H116": 34}, "imaginary_wavenumber_per_cm": 613, "stiff_vibrations_per_cm": [1328, 1638, 2720, 3512, 3536], "bonded_neighbours_Å": {"O69": "H116 1.21, Si64 1.57", "Si82": "F114 1.60, O115 1.60, N85 1.71, N81 1.73", "O115": "H116 1.24, Si82 1.60", "H116": "O69 1.21, O115 1.24"}, "bader_charges_e": {"O69": -1.5, "Si82": 3.18, "O115": -1.51, "H116": 0.62, "sum over the atoms from the gas": -0.33}, "gap_eV": {"r²SCAN+rVV10": 4.49, "HSE06-D3(BJ)": 5.28}, "dipole_e_Å": -0.32, "other_bonds_since_the_reactants": "N77–H117 formed, and O115–H117 parted"}, {"state": "the path's end", "is": "a minimum", "energy_eV": -0.64, "lengths_Å": {"Si82–O115": 1.62, "O69–H116": 0.99, "O115–H116": 2.88, "Si82–O69": 3.31}, "stiff_vibrations_per_cm": [3167, 3473, 3509, 3531], "bonded_neighbours_Å": {"O69": "H116 0.99, Si64 1.60", "Si82": "F114 1.59, O115 1.62, N81 1.70, N85 1.73", "O115": "H117 0.97, Si82 1.62", "H116": "O69 0.99"}, "bader_charges_e": {"O69": -1.52, "Si82": 3.18, "O115": -1.49, "H116": 0.67, "sum over the atoms from the gas": -0.16}, "gap_eV": {"r²SCAN+rVV10": 4.46, "HSE06-D3(BJ)": 5.27}, "dipole_e_Å": -0.3}]}, "structures": {"about": "Positions in Å of the reacting groups and the atoms that hold them, with the vacuum along +z. The minima and saddles are r²SCAN+rVV10's. The slab is periodic in its plane, so two bonded atoms may be printed a cell apart.", "the path's start": "Si64 3.71 3.36 13.63; O69 3.23 4.81 14.19; N77 4.42 2.40 14.86; N81 0.59 4.56 15.14; Si82 2.19 5.05 15.44; N85 2.32 6.70 15.79; F114 2.69 4.22 16.72; O115 5.32 5.44 16.72; H116 5.13 5.52 15.77; H117 4.55 4.97 17.06", "saddle 1": "Si64 3.60 3.42 13.58; O69 3.06 4.80 14.16; N77 4.34 2.47 14.93; N81 0.67 4.49 15.11; Si82 2.23 4.99 15.76; N85 2.38 6.70 15.83; F114 1.69 4.60 17.28; O115 3.83 4.38 16.44; H116 4.49 4.93 16.00; H117 4.00 3.33 15.84", "saddle 2": "Si64 3.59 3.51 13.59; O69 3.13 4.90 14.13; N77 4.31 2.45 14.96; N81 0.62 4.51 15.17; Si82 1.99 5.09 16.06; N85 2.31 6.77 15.88; F114 1.24 5.01 17.51; O115 3.37 4.33 16.64; H116 4.07 4.72 16.09; H117 3.83 2.86 15.79", "saddle 3": "Si64 3.70 3.47 13.58; O69 3.52 4.94 14.08; N77 4.33 2.45 15.01; N81 0.38 4.62 15.30; Si82 1.64 5.15 16.36; N85 2.10 6.75 15.96; F114 1.00 5.12 17.82; O115 2.98 4.27 16.35; H116 3.35 4.72 15.26; H117 3.79 2.95 15.78", "the path's end": "Si64 3.69 3.46 13.59; O69 3.43 5.02 13.76; N77 4.30 2.53 14.94; N81 0.32 4.53 15.25; Si82 1.43 5.08 16.40; N85 2.25 6.44 15.71; F114 0.67 5.51 17.73; O115 2.49 3.98 16.93; H116 3.07 5.49 14.55; H117 3.04 3.46 16.32"}, "notes_on_the_results": {"doubts": ["Another proposed path, which might be lower, came to nothing in DFT. It reacted in another way first."]}, "run_times": ["r²SCAN+rVV10 relaxation in VASP, with the learned potential PET-MAD choosing the steps (114 atoms): 455 s on 16 vCPUs (AMD EPYC).", "r²SCAN+rVV10 single point in VASP, after a rough start in RPBE, 22 runs (114 to 117 atoms): 174 to 5,961 s each on 32 vCPUs (AMD EPYC, Intel Xeon).", "search for the lowest product with the learned potential PET-MAD and D3(BJ) (117 atoms): 844 s on 16 vCPUs (AMD EPYC).", "search for the step's paths with the learned potential PET-MAD and D3(BJ) (117 atoms): 4,683 s on 16 vCPUs (AMD EPYC).", "starts for a second search with the learned potential PET-MAD and D3(BJ) (117 atoms): 348 s on 8 vCPUs (AMD EPYC).", "searches for saddles and their ends with a learned potential, and not DFT (117 atoms): 63 s on one shared H100.", "single points on a second search's paths with the learned potential PET-MAD and D3(BJ) (117 atoms): 150 s on 4 vCPUs (AMD EPYC).", "r²SCAN+rVV10 relaxation in VASP, with the learned potential PET-MAD choosing the steps, 11 runs (114 to 117 atoms): 189 to 619 s each on 32 vCPUs (AMD EPYC, Intel Xeon).", "r²SCAN+rVV10 relaxation of a molecule in VASP, with the learned potential PET-MAD choosing the steps (3 atoms): 79 s on 8 vCPUs (AMD EPYC).", "r²SCAN+rVV10 single point of a molecule in VASP, after a rough start in RPBE (3 atoms): 91 s on 8 vCPUs (AMD EPYC).", "r²SCAN+rVV10 search for saddles and their ends in VASP, with the learned potential PET-MAD choosing the steps (117 atoms): 30,966 s on 32 vCPUs (AMD EPYC).", "first guesses at the step's saddles with the learned potential PET-MAD and D3(BJ) (117 atoms): 446 s on 16 vCPUs (AMD EPYC).", "relaxations with a learned potential, and not DFT (117 atoms): 66 s on one shared H100.", "checks of the proposed structures with the learned potential PET-MAD and D3(BJ) (117 atoms): 34 s on 8 vCPUs (AMD EPYC).", "rev-vdW-DF2 single point of a molecule in VASP, after a rough start in RPBE (3 atoms): 38 s on 8 vCPUs (Intel Xeon).", "RPBE single point of a molecule in VASP, after a rough start in RPBE (3 atoms): 19 s on 8 vCPUs (Intel Xeon).", "HSE06-D3(BJ) single point of a molecule in VASP, after a rough start in RPBE (3 atoms): 25 s on 8 vCPUs (Intel Xeon).", "rev-vdW-DF2 single point in VASP, after a rough start in RPBE, 8 runs (114 to 117 atoms): 131 to 210 s each on 16 vCPUs (AMD EPYC, Intel Xeon).", "RPBE single point in VASP, after a rough start in RPBE, 8 runs (114 to 117 atoms): 100 to 150 s each on 16 vCPUs (AMD EPYC, Intel Xeon).", "HSE06-D3(BJ) single point in VASP, after a rough start in RPBE, 8 runs (114 to 117 atoms): 228 to 420 s each on 32 vCPUs (AMD EPYC, Intel Xeon).", "r²SCAN+rVV10 force constants by finite differences in VASP, 10 runs (114 to 117 atoms): 2,355 to 4,933 s each on 32 vCPUs (AMD EPYC, Intel Xeon).", "r²SCAN+rVV10 force constants by finite differences in VASP (3 atoms): 425 s on 8 vCPUs (Intel Xeon).", "r²SCAN+rVV10 search for a saddle and its ends in VASP, with the learned potential PET-MAD choosing the steps, 3 runs (117 atoms): 1,074 to 1,931 s each on 32 vCPUs (AMD EPYC, Intel Xeon)."]}